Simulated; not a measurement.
{"formula": "ZrPt3Al2", "space_group": "P6_3/mmc", "property": "surface energy and work function", "of": {"face": "(1 0 -1 0)", "termination": "PtAl, with ZrPt at 1.24 Å beneath it as cut"}, "method": {"name": "r²SCAN on a slab", "program": "dft", "known_error": "In our r²SCAN tests, work functions were 0.2 eV too low on average and up to 0.7 (37 faces of 16 crystals), and five elements' mean surface energies within 21% of measurement; compounds' are untested."}, "notes": ["The surface stress is rough: in our test on one face of a metal, it went from 0.8 to 1.9 N/m with the mesh and the thickness.", "The cut breaks 23.0 Pt–Al (2.56 to 2.65 Å), 7.7 Pt–Pt (2.95 Å), 7.7 Zr–Al (3.24 Å) and 7.7 Zr–Pt (2.86 Å) bonds per nm², for the two new faces together.", "The slab is bare and stoichiometric. A learned potential (PET-OMat) chose its cut and starting positions, from which r²SCAN relaxed it. A reconstruction may have been missed, and no other thickness was tried.", "The values leave out spin–orbit coupling."], "values": {"surface_energy_J_per_m2": 1.91, "work_function_eV": 4.6, "tensile_surface_stress_averaged_over_directions_N_per_m": 2.4, "outer_atoms_move_out_from_slab_middle_A": {"Pt": -0.18, "Al": -0.09}}, "structure": {"cell": {"a": 4.28, "c": 12.212}, "sites": [["Zr", "2b", 0, 0, 0.25], ["Pt", "2a", 0, 0, 0], ["Pt", "4f", "1/3", "2/3", 0.1324], ["Al", "4f", "1/3", "2/3", 0.578]], "relaxed_in": "r²SCAN", "starting_structure": "a guess, made by putting other elements into another crystal's structure, and relaxing or resizing it with learned potentials", "slab": {"atoms": 36, "thickness_A": 11.1, "surface_cell": {"a": 4.28, "b": 12.21, "gamma": 90.0}}}, "ground_state": {"method": "r²SCAN", "program": "dft", "energy_above_hull_meV_per_atom": 18, "magnetic_order": "none"}, "notes_on_the_results": {"notes": ["Another cut of this face gives 2.06 J/m²."]}, "run_times": {"this_property": ["The learned potential PET-OMat, first guess at the structure, which DFT may not use (12 atoms): 10 s on 4 vCPUs (AMD EPYC).", "The learned potential PET-OMat, screening and relaxations of candidate slabs, 3 runs (at most 112 atoms): from 37 s (1 face) to 2.0 min (13 faces) on 16 vCPUs, summing to 3.4 min.", "r²SCAN relaxation in a fixed cell, 6 runs (cell with vacuum): from 18 s (12 atoms, 81 k-points, 4 steps) to 87 s (60 atoms, 18 k-points, 7 steps) on 16 vCPUs, summing to 4.3 min.", "r²SCAN single point, 8 runs: from 16 s (12 atoms, 1,170 k-points) to 1.9 min (24 atoms, 624 k-points) on 16 vCPUs, summing to 7.2 min.", "r²SCAN single point, 2 runs (12 atoms): 43 s (1,014 k-points) and 44 s (169 k-points, cell with vacuum) on 4 vCPUs (Intel Xeon).", "Together these used 4.1 vCPU-hours.", "These runs were for 6 cuts of its faces together."]}}